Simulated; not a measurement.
{"formula": "PtSn2", "space_group": "Fm-3m", "property": "core-level shift in X-ray photoemission", "of": {"line": "Pt 4f", "reference": "platinum, in space group 225"}, "method": {"name": "r²SCAN without spin–orbit coupling, with a core electron lifted to the Fermi level on one atom in a supercell of 24 atoms, and the valence electrons relaxed (ΔSCF). Our own script subtracts the reference crystal's result", "program": "VASP 6.6.1", "known_error": "In our tests on 43 lines of metals it missed the measured shifts by 0.3 eV on average, and Pd's and Pt's in intermetallics were about 0.6 too high."}, "notes": ["A positive shift is a higher binding energy than the reference's. The initial-state part is from the level's depth in the ground state, and the screening part is positive where the hole is screened less well than in the reference. Satellites, vibrations and surfaces are left out.", "The level's depth is from the crystal's own cell, and the screening part from two runs of the supercell with the same settings, with the hole and without. There the hole's atom is a species of its own, and the others may have softer PAW files.", "The reference was calculated at its measured structure."], "values": {"binding_energy_from_the_fermi_level_eV": 72.26, "binding_energy_shift_eV": 1.19, "initial_state_part_eV": 0.56, "screening_part_eV": 0.62, "counted_from": "the Fermi level", "reference_counted_from": "the Fermi level"}, "structure": {"cell": {"a": 6.48}, "sites": [["Pt", "4a", 0, 0, 0], ["Sn", "8c", 0.25, 0.25, 0.25]], "relaxed_in": "r²SCAN", "starting_structure": "a measured one from the Crystallography Open Database"}, "ground_state": {"method": "r²SCAN", "program": "our DFT code", "energy_above_hull_meV_per_atom": 0, "magnetic_order": "none"}, "run_times": {"this_property": ["VASP, r²SCAN ground state with its core levels, 2 runs: 17 s (1 atom, 24×24×24 k-mesh) and 43 s (3 atoms, 15×15×15 k-mesh) on 16 vCPUs (AMD EPYC).", "VASP, r²SCAN ΔSCF core-level binding energy from a ground state and a core-hole run, 2 runs (4×4×4 k-mesh): 2.1 min (24 atoms) and 4.8 min (27 atoms) on 16 vCPUs (AMD EPYC).", "Together these used 2.1 vCPU-hours.", "Its runs, timed or not, include those on its reference."]}}